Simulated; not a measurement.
{"formula": "Ag(NH3)Br", "space_group": "P2_1/m", "property": "surface energy and band edges", "of": {"face": "(1 0 0)", "termination": "Br, with 2 H at 1.47 Å beneath it as cut"}, "method": {"name": "r²SCAN+rVV10 on a slab, with HSE06 for the band edges that are marked so", "program": "dft", "known_error": "In our tests on ten faces, ionisation energies were on average 0.4 eV off in HSE06 and 0.8 in r²SCAN, and up to 1.1 and 1.7 too low (MgO), and seven faces' affinities 0.3 and 0.4 eV off on average, and up to 0.9 and 1.2; the surface energy is untested."}, "notes": ["Layers, chains or molecules can stay where the learned potential left them, with forces under the limit, so the outer atoms' moves are unsure.", "The cut isn't flat, but goes round some atoms.", "The cut breaks 5.2 Ag–Br (2.99 Å) bonds per nm², besides 10.3 Ag–Br (3.40 Å) contacts, for the two new faces together.", "The slab is bare and stoichiometric. A learned potential (PET-OMat) chose its cut and starting positions, from which r²SCAN+rVV10 relaxed it, with its middle held. A reconstruction may have been missed.", "The remaining notes are on the crystal's structure and ground state.", "r²SCAN+rVV10 puts Cu's and Ag's filled d levels too high, so such a compound's gap is typically 0.6 to 1.1 eV too narrow, and can close."], "structure": {"cell": {"a": 4.172, "b": 5.734, "c": 6.741, "beta": 96.37}, "sites": [["Ag", "2e", 0.1591, 0.25, 0.0269], ["N", "2e", 0.9575, 0.25, 0.3127], ["H", "2e", 0.1343, 0.25, 0.4298], ["H", "4f", 0.1835, 0.607, 0.674], ["Br", "2e", 0.5394, 0.25, 0.7561]], "relaxed_in": "r²SCAN+rVV10", "starting_structure": "a measured one from the Crystallography Open Database", "slab": {"atoms": 60, "thickness_A": 20.7, "surface_cell": {"a": 5.73, "b": 6.74, "gamma": 90.0}}}, "values": {"surface_energy_J_per_m2": 0.31, "ionisation_energy_eV": 6.97, "electron_affinity_eV": 4.3, "ionisation_energy_hse06_eV": 7.58, "electron_affinity_hse06_eV": 4.01, "gap_at_face_eV": 2.67, "tensile_surface_stress_averaged_over_directions_N_per_m": 0.1, "outer_atoms_move_out_from_slab_middle_A": {"Br": -0.05}}, "ground_state": {"method": "r²SCAN+rVV10", "program": "dft", "energy_above_hull_meV_per_atom": 64, "magnetic_order": "none"}, "run_times": {"this_property": ["The learned potential PET-OMat, first guess at the structure, which DFT may not use (12 atoms): 8 s on 4 vCPUs (Intel Xeon).", "The learned potential PET-OMat, screening and relaxations of candidate slabs, 3 runs (at most 128 atoms): from 83 s (1 face) to 8.3 min (13 faces) on 16 vCPUs, summing to 11 min.", "r²SCAN+rVV10 relaxation in a fixed cell, 6 runs (cell with vacuum): from 8 s (36 atoms, 12 k-points, 6 steps) to 22 s (60 atoms, 9 k-points, 4 steps) on 16 vCPUs, summing to 92 s.", "r²SCAN+rVV10 single point, 5 runs (cell with vacuum): from 5 s (36 atoms, 20 k-points) to 30 s (60 atoms, 12 k-points) on 16 vCPUs, summing to 64 s.", "r²SCAN+rVV10 single point, 7 runs: from 11 s (12 atoms, 75 k-points) to 33 s (24 atoms, 20 k-points, cell with vacuum) on 4 vCPUs (Intel Xeon), summing to 2.0 min.", "r²SCAN+rVV10 single point with band energies, 3 runs (cell with vacuum): from 11 s (36 atoms, 20 k-points, bands at 33 k-points) to 50 s (60 atoms, 12 k-points, bands at 22 k-points) on 16 vCPUs, summing to 87 s.", "r²SCAN+rVV10 single point with band energies, 2 runs (12 atoms, bands at 1 k-point): 9 s (40 k-points) and 11 s (72 k-points) on 4 vCPUs (Intel Xeon).", "HSE06 single point with band energies (12 atoms, 72 k-points, bands at 1 k-point): 16 s on 16 vCPUs (Intel Xeon).", "HSE06 single point, 3 runs (cell with vacuum): from 10 s (24 atoms, 9 k-points) to 37 s (36 atoms, 6 k-points) on 16 vCPUs, summing to 59 s.", "Together these used 4.6 vCPU-hours.", "These runs were for 3 cuts of its faces together."]}}